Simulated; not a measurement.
{"formula": "KAuGeS3", "space_group": "P2_1/c", "property": "spin–orbit splittings at the band edges", "method": {"name": "r²SCAN with spin–orbit coupling", "program": "dft", "known_error": "In our tests on 11 semiconductors with no atom heavier than tellurium, r²SCAN's split-off energies were typically 5% under the measured ones (in Carrier and Wei, arXiv:cond-mat/0403409), while its gaps are usually too narrow, and its spin splittings have had only one test against measurement (Sakano et al., arXiv:1205.3005)."}, "notes": ["The bands, and so the gap, were made self-consistent with spin–orbit coupling, with no atom moved.", "The crystal has an inversion, which with time reversal keeps every level twofold, so no band's spins are split.", "Coordinates of k are in the reciprocal axes of the conventional cell.", "The remaining notes are on the crystal's structure and ground state.", "The gap in r²SCAN+rVV10 is typically 20 to 30% too narrow, by our tests.", "With spin–orbit coupling a gap in r²SCAN+rVV10 is usually too narrow, so it needn't be nearer the real one than the gap without."], "caution": "Some of these results are doubtful; see the notes after them.", "structure": {"cell": {"a": 10.616, "b": 11.01, "c": 11.653, "beta": 119.13}, "sites": [["K", "4e", 0.0887, 0.23, 0.1233], ["K", "4e", 0.3722, 0.7348, 0.7021], ["Au", "4e", 0.0123, 0.5911, 0.1396], ["Au", "4e", 0.0158, 0.583, 0.6803], ["Ge", "4e", 0.334, 0.5012, 0.4186], ["Ge", "4e", 0.3359, 0.0045, 0.4455], ["S", "4e", 0.1823, 0.5026, 0.4991], ["S", "4e", 0.2071, 0.6638, 0.8678], ["S", "4e", 0.2138, 0.1723, 0.4274], ["S", "4e", 0.2326, 0.5025, 0.2024], ["S", "4e", 0.4773, 0.0269, 0.3501], ["S", "4e", 0.499, 0.1506, 0.9916]], "relaxed_in": "r²SCAN+rVV10", "starting_structure": "a measured one from the Crystallography Open Database"}, "values": {"r²SCAN_gap_without_the_coupling_eV": 2.52, "r²SCAN_gap_with_the_coupling_eV": 2.37, "valence_top_at": "Γ", "conduction_bottom_at": "zone-boundary point k = (0.5, 0, 0)", "valence_spin_splitting_meV": 0, "valence_spin_splitting_coefficient_α_eV_Å": 0, "conduction_spin_splitting_meV": 0, "conduction_spin_splitting_coefficient_α_eV_Å": 0}, "ground_state": {"method": "r²SCAN+rVV10", "program": "dft", "energy_above_hull_meV_per_atom": 0, "magnetic_order": "none"}, "notes_on_the_results": {"notes": ["Without the coupling, the valence edge at Γ has three levels within 264 meV. With it, the second pair of levels there lies 163 meV lower than the first, and the third 333 meV lower. The closest fit to one threefold level has a split-off energy of 179 meV. That doesn't count as a value, since without the coupling another level lies only 66 meV beyond them, and may be among those pairs.", "Without the coupling, the conduction edge isn't a threefold level that lies clear of the other bands, so it gets no split-off energy.", "The remaining notes are on the crystal's structure and ground state.", "The ground state's band edges weren't searched for again with spin–orbit coupling, so its gap with that may be too wide."]}, "run_times": {"this_property": ["r²SCAN single point, 2 runs (48 atoms): 14 s (12 k-points) and 55 s (32 k-points) on 16 vCPUs (Intel Xeon).", "r²SCAN single point with band energies, 3 runs (48 atoms, 12 k-points): from 13 s (bands at 10 k-points) to 58 s (bands at 36 k-points) on 16 vCPUs, summing to 1.9 min.", "r²SCAN+SOC single point with band energies (48 atoms, 12 k-points, with a search for the band edges over many further k-points): 1.8 min on 16 vCPUs (Intel Xeon).", "Together these used 78 vCPU-minutes."]}}